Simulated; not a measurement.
{"formula": "NiAl2O4", "space_group": "Imma", "property": "a calculation that gave no result", "of": {"calculation": "a slab", "settings": {"faces": 3, "most_electrons": 3000, "hybrid_electrons": 1650, "states": true, "thickness": 12, "hybrid": true}, "face": "(2 1 1)"}, "method": {"name": "a slab, for the crystal as relaxed in r²SCAN+U (U = 2.4 eV on Ni)", "program": "dft"}, "notes": ["The remaining notes are on the crystal's structure and ground state.", "In our tests on oxides of divalent Mn or Ni, the gap in r²SCAN with a U was mostly too narrow, by up to 1.8 eV.", "r²SCAN+U can choose the wrong magnetic order, or give one to a crystal that really has none."], "caution": "The crystal's structure or ground state is in some doubt; see the notes after the results.", "structure": {"cell": {"a": 5.689, "b": 5.861, "c": 7.936}, "sites": [["Ni", "4e", 0, 0.25, 0.6344], ["Al", "4a", 0, 0, 0], ["Al", "4c", 0.25, 0.25, 0.25], ["O", "8h", 0, 0.0358, 0.2382], ["O", "8i", 0.2214, 0.25, 0.0096]], "relaxed_in": "r²SCAN+U (U = 2.4 eV on Ni)", "starting_structure": "a calculated one from the Materials Project"}, "ground_state": {"method": "r²SCAN+U", "program": "dft", "energy_above_hull_meV_per_atom": 60, "magnetic_order": "antiferromagnetic"}, "notes_on_the_results": {"notes": ["The slab of (2 1 1) gave no values. A run needed more time or memory than it was given.", "The remaining notes are on the crystal's structure and ground state.", "The crystal's relaxation began in space group Fd-3m with 14 atoms in the primitive cell, and didn't keep that symmetry.", "The crystal lies 60 meV per atom above another structure of this formula, one from OQMD in space group P4_122."]}, "run_times": {"this_calculation": ["The learned potential PET-OMat, first guess at the structure, which DFT may not use (28 atoms): 15 s on 4 vCPUs (Intel Xeon).", "The learned potential PET-OMat, screening and relaxations of candidate slabs, 7 runs: from 7 s (at most 96 atoms) to 10 min (at most 200 atoms, 6 faces) on 16 vCPUs, summing to 25 min.", "r²SCAN+U relaxation in a fixed cell, with its SCF unconverged (84 atoms, 6 k-points, spin-polarised, cell with vacuum): 12 min on 16 vCPUs (AMD EPYC).", "r²SCAN+U relaxation in a fixed cell (84 atoms, 6 k-points, spin-polarised, cell with vacuum, 7 steps): 57 min on 32 vCPUs (AMD EPYC).", "r²SCAN+U relaxation in a fixed cell (140 atoms, 6 k-points, spin-polarised, cell with vacuum, 7 steps): 1.9 h on 16 vCPUs (AMD EPYC).", "r²SCAN+U single point, 7 runs (spin-polarised): from 17 s (28 atoms, 4×4×4 k-mesh) to 55 min (140 atoms, 9 k-points, cell with vacuum) on 16 vCPUs (AMD EPYC), summing to 79 min.", "r²SCAN+U single point (28 atoms, 54 k-points, spin-polarised): 68 s on 4 vCPUs (AMD EPYC).", "r²SCAN+U single point, 5 runs (spin-polarised, cell with vacuum): from 24 min (84 atoms, 100 k-points) to 3.4 h (224 atoms, 8 k-points) on 32 vCPUs, summing to 6.6 h.", "r²SCAN+U single point with band energies (140 atoms, 9 k-points, bands at 20 k-points, spin-polarised, cell with vacuum): 81 min on 16 vCPUs (AMD EPYC).", "r²SCAN+U single point with band energies (28 atoms, 36 k-points, bands at 1 k-point, spin-polarised): 35 s on 4 vCPUs (AMD EPYC).", "r²SCAN+U single point, with its SCF unconverged (84 atoms, 16 k-points, spin-polarised, cell with vacuum): 20 min on 16 vCPUs (Intel Xeon).", "r²SCAN+U single point, with its SCF unconverged, 2 runs (224 atoms, spin-polarised, cell with vacuum): 50 min (6 k-points) and 2.4 h (8 k-points) on 32 vCPUs.", "r²SCAN+U single point, out of memory, 4 runs (224 atoms, spin-polarised, cell with vacuum): from 14 s (6 k-points) to 2.0 min (30 k-points) on 32 vCPUs, summing to 4.5 min.", "HSE06 single point with band energies (28 atoms, 36 k-points, bands at 1 k-point, spin-polarised): 4.4 min on 16 vCPUs (AMD EPYC).", "Together these used 437 vCPU-hours."]}}